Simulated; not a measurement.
{"material": "amorphous Si₇₉Ge₂₁ oxide", "family": "silicate glasses and oxynitrides", "design": {"base": "Si", "second": "Ge", "second_percent": 21, "third": null, "third_percent": 0, "fourth": null, "fourth_percent": 0, "nitrogen": 0}, "nominal_atomic_percent": {"Ge": 7.0, "O": 66.67, "Si": 26.33}, "method": "One cell of this glass, which learned potentials quenched from the melt and DFT then relaxed. One cell's values scatter about the glass's. Springs kept the hot anions from pairing. So fast a quench leaves more disorder than a real glass has, and the composition may really crystallise or unmix. VASP then calculated the cells in r²SCAN+rVV10 at one k-point, without spin. A cell counts as relaxed if no force is over 0.15 eV/Å. A learned potential proposes how the ions follow a strain or a field, and directions in which it slides are pinned. That can leave one cell's modulus a fifth too high. The moduli are Voigt's averages, an upper bound. Neighbours are counted within 1.32 times the cation's usual distance to its three nearest anions, and their means are over the cations. The mean bond length averages each kind of bond's median. The formation energy is from the elements' crystals and molecules, whose runs had their own cutoff and k-meshes, with no correction. The electrons' responses are plain r²SCAN's. The spectrum is of independent electrons on a finer mesh, with the empty bands raised by HSE06's shift. Tauc's line is fitted where α is 30,000 to 100,000 per cm, and no gap is given where it ends well below the cells' lowest transitions. The index is at 633 nm, from ε∞ in a finite field, with that spectrum's dispersion.", "check_against_measurements": {"summary": "Against measurements on dense films and bulk glasses of oxides and oxynitrides, this method's mean error, and its root-mean-square error in a change, were: density 1% low and 5% (45 cases); Young's modulus 18% low and 21% (29 cases); index 1% high and 3% (34 cases); dielectric constant κ 3% low and 37% (76 cases); Tauc gap 13% low and 23% (31 cases, and 1 with no value). Over amorphous materials of all sorts, they were 1% high and 2% for 50 bond lengths, and 1% high and 13% for 53 coordination numbers. No formation energy or thermal conductivity was compared.", "properties": {"density": {"bar": "met", "least_change_taken_as_resolved": "12%"}, "Young's modulus": {"bar": "missed, with an error in a change of 21% (23% among films), against a bar of 11% and 64% for predicting no change", "least_change_taken_as_resolved": "26%"}, "refractive index": {"bar": "missed, with an error in a change of 4.1% among films, against a bar of 3.5% and 19% for predicting no change", "least_change_taken_as_resolved": "7%"}, "dielectric constant κ": {"bar": "missed, with an error in a change of 37% (45% among films), against a bar of 15% and 90% for predicting no change", "least_change_taken_as_resolved": "45%"}, "Tauc gap": {"bar": "missed, with an error in a change of 23%, against a bar of 9% and 39% for predicting no change", "least_change_taken_as_resolved": "26%"}, "mean bond length": {"bar": "missed, with an error in a change of 2.7% among films, against a bar of 2% and 22% for predicting no change", "least_change_taken_as_resolved": "4%"}, "mean coordination number": {"bar": "missed, with an error in a change of 13% (15% among films), against a bar of 10% and 69% for predicting no change", "least_change_taken_as_resolved": "17%"}}}, "atoms_in_the_cell": {"Ge": 7, "O": 66, "Si": 26}, "density_g_per_cm3": 2.673, "youngs_modulus_gpa": 61.205, "mean_coordination": 4.0, "mean_bond_length_angstrom": 1.648, "formation_energy_ev_per_atom": -2.697, "static_dielectric_constant": 4.367, "refractive_index": 1.522, "tauc_gap_ev": 6.125, "bulk_modulus_gpa": 31.768, "shear_modulus_gpa": 25.959, "electronic_dielectric_constant": 2.287, "hse06_gap_between_levels_at_gamma_ev": 5.955, "failures": [], "structure_from_the_learned_potential": {"cubic_cell_side_angstrom": 11.312, "positions_angstrom": {"Ge": [[5.279, 1.833, 9.284], [2.576, 10.797, 2.59], [1.202, 6.215, 1.373], [1.131, 5.535, 6.523], [9.864, 4.142, 8.875], [10.013, 6.788, 10.42], [6.67, 9.01, 1.994]], "O": [[5.057, 3.553, 9.082], [6.44, 4.507, 11.182], [2.214, 10.872, 9.441], [3.823, 4.6, 11.184], [1.722, 4.551, 1.336], [0.091, 3.386, 8.764], [8.116, 8.133, 2.475], [2.499, 0.126, 4.192], [8.227, 0.904, 10.91], [6.931, 8.064, 8.835], [8.783, 8.685, 7.071], [4.571, 6.097, 4.863], [7.299, 10.055, 0.74], [6.712, 5.476, 3.269], [5.965, 8.193, 5.356], [7.895, 3.19, 2.696], [8.279, 0.654, 2.27], [4.623, 1.464, 10.848], [0.991, 11.005, 1.897], [11.128, 5.308, 5.354], [8.836, 3.945, 7.509], [6.907, 1.502, 8.832], [2.057, 8.36, 8.902], [9.936, 7.371, 4.259], [3.017, 9.113, 2.511], [9.529, 5.129, 3.133], [4.245, 1.587, 5.604], [9.178, 9.689, 4.38], [5.257, 8.127, 1.412], [8.93, 3.733, 10.307], [6.546, 1.445, 4.207], [7.57, 5.562, 9.112], [3.885, 0.151, 1.67], [6.179, 9.946, 3.38], [2.177, 1.965, 8.368], [4.595, 10.343, 5.406], [9.456, 1.252, 8.504], [9.485, 8.302, 9.713], [6.077, 6.241, 7.056], [9.864, 10.895, 6.512], [10.375, 5.822, 8.998], [5.124, 6.169, 9.532], [1.395, 7.312, 6.317], [4.166, 5.12, 2.452], [7.228, 10.414, 5.843], [8.104, 4.31, 5.101], [8.679, 6.119, 0.074], [5.991, 1.75, 1.673], [5.142, 3.622, 4.309], [0.782, 9.396, 11.14], [0.62, 6.305, 3.002], [3.388, 9.153, 11.104], [2.544, 11.191, 6.784], [0.105, 1.659, 6.782], [8.087, 10.39, 8.99], [10.691, 8.902, 2.223], [0.093, 6.757, 0.148], [4.418, 0.68, 8.324], [6.492, 2.822, 6.448], [2.085, 5.825, 8.06], [9.969, 10.739, 0.637], [8.91, 1.908, 5.954], [1.552, 3.821, 6.524], [3.516, 2.693, 1.651], [3.894, 7.643, 7.022], [2.731, 7.021, 1.085]], "Si": [[4.505, 1.529, 1.129], [6.408, 6.556, 8.601], [8.059, 4.564, 3.518], [8.18, 0.657, 9.321], [11.29, 9.982, 1.138], [3.318, 4.264, 1.362], [7.183, 1.748, 2.743], [9.479, 8.551, 3.277], [2.407, 7.385, 7.652], [2.097, 9.422, 10.15], [5.085, 4.698, 10.236], [5.593, 2.351, 5.177], [10.662, 5.979, 3.949], [3.638, 8.361, 1.202], [8.355, 8.838, 8.649], [5.171, 5.11, 3.712], [8.445, 11.221, 0.841], [5.083, 7.054, 6.065], [6.017, 9.76, 4.981], [7.876, 4.945, 10.595], [8.766, 9.875, 5.938], [8.067, 3.247, 6.296], [3.471, 0.165, 5.486], [0.999, 2.735, 7.594], [9.919, 1.114, 6.937], [2.813, 0.489, 8.264]]}}, "structure_relaxed_by_dft": {"cubic_cell_side_angstrom": 11.254, "positions_angstrom": {"Ge": [[5.261, 1.835, 9.194], [2.562, 10.731, 2.568], [1.17, 6.165, 1.426], [1.155, 5.503, 6.482], [9.822, 4.138, 8.838], [9.905, 6.758, 10.442], [6.637, 8.952, 1.97]], "O": [[4.987, 3.546, 8.971], [6.349, 4.431, 11.104], [2.215, 10.844, 9.432], [3.736, 4.551, 11.091], [1.661, 4.492, 1.344], [0.131, 3.443, 8.648], [8.101, 8.091, 2.428], [2.474, 0.139, 4.16], [8.213, 0.934, 10.862], [6.862, 8.054, 8.779], [8.765, 8.647, 7.058], [4.549, 6.07, 4.813], [7.226, 10.013, 0.704], [6.667, 5.454, 3.197], [5.971, 8.147, 5.309], [7.866, 3.155, 2.696], [8.243, 0.616, 2.274], [4.621, 1.464, 10.765], [0.993, 10.956, 1.849], [11.021, 5.26, 5.407], [8.772, 3.967, 7.484], [6.907, 1.55, 8.772], [2.064, 8.356, 8.818], [9.874, 7.325, 4.273], [2.994, 9.042, 2.519], [9.495, 5.099, 3.118], [4.195, 1.59, 5.588], [9.117, 9.645, 4.354], [5.23, 8.04, 1.418], [8.881, 3.699, 10.264], [6.505, 1.417, 4.208], [7.522, 5.556, 9.099], [3.885, 0.105, 1.636], [6.166, 9.908, 3.35], [2.207, 1.97, 8.325], [4.565, 10.289, 5.365], [9.452, 1.29, 8.455], [9.384, 8.275, 9.732], [6.082, 6.187, 7.005], [9.838, 10.86, 6.47], [10.314, 5.819, 9.019], [5.064, 6.148, 9.471], [1.483, 7.26, 6.207], [4.113, 5.077, 2.409], [7.192, 10.377, 5.839], [8.03, 4.329, 5.074], [8.573, 6.061, 0.143], [5.966, 1.727, 1.666], [5.119, 3.598, 4.261], [0.778, 9.315, 11.069], [0.662, 6.244, 3.086], [3.384, 9.087, 11.053], [2.514, 11.112, 6.759], [0.146, 1.682, 6.709], [8.054, 10.377, 8.938], [10.68, 8.837, 2.241], [0.012, 6.744, 0.266], [4.428, 0.636, 8.263], [6.442, 2.825, 6.429], [2.031, 5.822, 8.055], [9.899, 10.625, 0.621], [8.876, 1.937, 5.917], [1.664, 3.809, 6.443], [3.478, 2.641, 1.627], [3.928, 7.599, 7.007], [2.689, 6.962, 1.082]], "Si": [[4.489, 1.496, 1.102], [6.362, 6.535, 8.556], [8.013, 4.551, 3.484], [8.171, 0.698, 9.271], [11.238, 9.905, 1.124], [3.257, 4.208, 1.334], [7.149, 1.714, 2.745], [9.445, 8.5, 3.268], [2.423, 7.358, 7.595], [2.099, 9.373, 10.096], [5.004, 4.666, 10.151], [5.549, 2.344, 5.159], [10.604, 5.931, 3.983], [3.614, 8.288, 1.207], [8.298, 8.814, 8.625], [5.131, 5.083, 3.655], [8.394, 11.155, 0.826], [5.088, 7.008, 6.019], [5.998, 9.72, 4.952], [7.8, 4.89, 10.566], [8.733, 9.833, 5.918], [8.013, 3.265, 6.271], [3.435, 0.161, 5.46], [1.058, 2.75, 7.516], [9.902, 1.14, 6.88], [2.815, 0.478, 8.23]]}}, "run_times": ["melt and quench on the learned potential PET-MAD-S 1.6 (with VASP's single points, to correct its pressure), 6 runs (99 to 102 atoms): 5,044 to 9,309 s each on 4 vCPUs (AMD EPYC, Intel Xeon).", "r²SCAN+rVV10 relaxation in VASP, 6 runs (99 to 102 atoms): 549 to 30,292 s each on 16 vCPUs (AMD EPYC, Intel Xeon).", "r²SCAN response to a field in VASP, 3 runs (99 to 102 atoms): 1,469 to 1,930 s each on 16 vCPUs (AMD EPYC).", "r²SCAN response to a field in VASP (again, by damped steps, as the Born charges had missed their sum rule) (99 atoms): 2,339 s on 16 vCPUs (AMD EPYC).", "r²SCAN+rVV10 force constants in VASP, 3 runs (99 to 102 atoms): 1,141 to 1,911 s each on 16 vCPUs (AMD EPYC).", "r²SCAN+rVV10 elastic constants in VASP, 5 runs (99 to 102 atoms): 1,297 to 2,685 s each on 16 vCPUs (AMD EPYC, Intel Xeon).", "HSE06 levels in VASP, 3 runs (99 to 102 atoms): 192 to 245 s each on 16 vCPUs (AMD EPYC).", "r²SCAN optical spectrum in VASP, 3 runs (99 to 102 atoms): 673 to 955 s each on 16 vCPUs (AMD EPYC)."]}